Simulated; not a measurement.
{"formula": "SrZn", "space_group": "Cmcm", "property": "magnetic moments under pressure", "method": {"name": "r²SCAN, from cells of slightly less and more volume with the shape and atoms relaxed, at 0 K", "program": "dft", "known_error": "In our tests of r²SCAN on three strongly magnetic metals, the net moment's fall with pressure was within 12% of the measured one in two of them, but three times too small in YFe₂, and in 29 crystals whose d ln m/d ln V was 1 or more, another meta-GGA found no magnetic order in half, and typically differed by a factor of two in the rest."}, "caution": "The crystal's structure or ground state is in some doubt; see the notes after the results.", "values": {"log_moment_slope_with_log_volume": -2.59, "hydrostatic_bulk_modulus_GPa": 25.7}, "structure": {"cell": {"a": 4.759, "b": 11.48, "c": 4.584}, "sites": [["Sr", "4c", 0, 0.1445, 0.25], ["Zn", "4c", 0, 0.4479, 0.25]], "relaxed_in": "r²SCAN", "starting_structure": "a calculated one from the Alexandria database"}, "ground_state": {"method": "r²SCAN", "program": "dft", "energy_above_hull_meV_per_atom": 0, "magnetic_order": "ferromagnetic", "kind_of_order_is_decided_in_this_method": false}, "notes_on_the_results": {"notes": ["With 2% less and more volume (steps of 0.02 in ln V), and the shape and atoms relaxed, in the same magnetic order, the pressure changes by +0.53 and −0.50 GPa, which is a bulk modulus of 25.7 GPa. Each 1% of volume changes a by 0.35%, b by 0.53% and c by 0.12%.", "The integral of the spin density's size, which is 0.09 μB per atom, changes by +5.35% when squeezed and by −5.02% when stretched, so d ln m/d ln V is −2.59. The net moment changes by +0.007 and −0.007 μB per formula unit.", "The remaining notes are on the crystal's structure and ground state.", "The magnetic order is undecided, since the lowest states are too close to rank with confidence. DFT often gives a metal weak moments that the real one lacks, so this one's may not be real."]}, "run_times": {"this_property": ["r²SCAN relaxation in a fixed cell, 8 runs (4 atoms, 1,600 k-points, spin-polarised): from 15 s (1 step) to 46 s (4 steps) on 16 vCPUs, summing to 4.1 min."]}}